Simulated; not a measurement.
{"formula": "La4YN5", "space_group": "I4", "property": "piezoelectric response", "method": {"name": "r²SCAN, from the Berry phases and stresses of strained cells, the Born charges and the vibrations at Γ, at 0 K", "program": "dft", "known_error": "In our tests of r²SCAN on three crystals like wurtzite, d₃₃ was 2 to 20% from the measured one, and a soft crystal's coefficients, or those whose electrons' and atoms' parts largely cancel, can be much further off."}, "notes": ["The coefficients are the independent ones of one domain, in Voigt's notation, with x along a and y in the plane of a and b. e is for a held strain, and d for a free crystal. Both change sign in the inverted crystal."], "caution": "Some of these results are doubtful; see the notes after them.", "structure": {"cell": {"a": 8.135, "c": 5.432}, "sites": [["La", "8c", 0.1026, 0.2982, 0], ["Y", "2a", 0, 0, 0.4945], ["N", "2a", 0, 0, 0.0728], ["N", "8c", 0.0954, 0.2893, 0.5419]], "relaxed_in": "r²SCAN", "starting_structure": "a calculated one from the Alexandria database"}, "values": {"largest_longitudinal_e_C_per_m2": null, "largest_longitudinal_d_pC_per_N": null, "largest_shear_d_pC_per_N": null, "size_of_hydrostatic_d_pC_per_N": null, "largest_longitudinal_g_mV_m_per_N": null, "largest_thickness_coupling_k2_percent": null, "largest_shear_thickness_coupling_k2_percent": null, "largest_clamped_film_e31f_C_per_m2": null, "largest_harvesting_figure_GPa": null, "e_C_per_m2": null, "d_pC_per_N": null}, "ground_state": {"method": "r²SCAN", "program": "dft", "energy_above_hull_meV_per_atom": 31, "magnetic_order": "none"}, "notes_on_the_results": {"notes": ["The numbers that follow are only as calculated, and are too unsure to count as results. A small error in the forces would change the coefficients e by more than a quarter, mostly through the vibration at 24 cm⁻¹. That vibration's kinetic energy is 83% N and 16% La.", "Piezoelectric stress coefficients, with x along a and y in the plane of a and b: e₁₄ = 1.21, e₁₅ = 14.61, e₃₁ = 0.58 and e₃₃ = −2.98 C/m². Strain coefficients, for a free crystal, as calculated but too unsure to count: d₁₄ = 19.5, d₁₅ = 235, d₃₁ = 19.2 and d₃₃ = −52.5 pC/N.", "Elastic constants, with the atoms free and no field: C₁₁ = 228, C₁₂ = 78.6, C₁₃ = 101, C₃₃ = 130, C₄₄ = 62.2, C₆₆ = 78.0 and C₁₆ = 9.6 GPa.", "The longitudinal e is largest in size along any direction 57° from c, at +10.93 C/m². Of that, −0.13 comes from the electrons with the atoms held, and +11.06 from the atoms' shifts, to which the vibration at 24 cm⁻¹ (83% N and 16% La, by kinetic energy) gives +11.34.", "A plate's most nearly longitudinal thickness vibration has a coupling k² of up to 21.2%, with the plate's normal along c. Along it, the stiffness against stretching is 130 GPa. A shear thickness vibration's k² is too unsure to count as a result, since a small error in the forces would change it by more than a quarter.", "A clamped film's transverse coefficient e₃₁,f is too unsure to count as a result, since a small error in the forces would change it by more than a quarter.", "The strain coefficients d are too unsure to count one by one, since together they would change by more than a quarter with C₁₁, C₂₂, … C₆₆ each 1 GPa stiffer and the vibrations stiffer by their likely error. Most of that change comes from the vibrations, the lowest of which is at 24 cm⁻¹. So stiffened, the largest longitudinal d would be 49.0 pC/N and the largest shear coefficient would be 63.8 pC/N. A plate's largest voltage coefficient g is less sensitive, and is 121 mV m/N in size, with the field along c. The hydrostatic coefficient, which is the polarisation that an equal pressure on all sides gives, is less sensitive, and is 14.2 pC/N in size. For a field along the polar axis, in whichever sense gives the larger result, the least of the three principal strain coefficients is −19.2 pC/N.", "Those oversensitive figures came out as follows: the shear k² 13.9%, e₃₁,f 15.10 C/m², e₃₁,f²/ε 25.9 GPa, the largest longitudinal d 89.0 pC/N and the largest shear coefficient 234.8 pC/N.", "The lowest vibration at Γ, at 24 cm⁻¹, is too near zero to tell whether the crystal would distort.", "The remaining notes are on the crystal's structure and ground state.", "At its size, the gap in r²SCAN is typically 20 to 40% too narrow, by our tests, and can be under half the real one."]}, "run_times": {"this_property": ["r²SCAN DFPT Γ-point phonons, permittivity and Born charges with their ground state (10 atoms, 256 k-points, further k-points of its own for the field's response): 2.0 min on 16 vCPUs (Intel Xeon).", "r²SCAN DFPT Γ-point phonons with their ground state (10 atoms, 864 k-points): 2.1 min on 16 vCPUs (Intel Xeon).", "r²SCAN single point with Berry-phase polarisation, 5 runs (10 atoms, 9×9×9 k-mesh): 17 to 62 s each on 16 vCPUs, summing to 3.0 min.", "Together these used 1.9 vCPU-hours."]}}